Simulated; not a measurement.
{"formula": "KCuSe", "space_group": "Cmcm", "property": "band gap", "method": {"name": "HSE06, without phonons or spin–orbit coupling, but for the values that name the coupling", "program": "dft", "known_error": "In our tests on 80 compounds of Cu or Ag, HSE06 missed the measured gap by 0.35 eV on average, and was usually too narrow."}, "notes": ["Coordinates of k are in the reciprocal axes of the conventional cell."], "structure": {"cell": {"a": 4.802, "b": 14.674, "c": 4.915}, "sites": [["K", "4c", 0, 0.3531, 0.25], ["Cu", "4a", 0, 0, 0], ["Se", "4c", 0, 0.1299, 0.25]], "relaxed_in": "r²SCAN+rVV10", "starting_structure": "a calculated one from the Alexandria database"}, "values": {"band_gap_eV": 2.53, "gap_type": "indirect", "valence_top_at": "zone-boundary point k = (0, 1, 0)", "conduction_bottom_at": "Γ", "least_direct_gap_eV": 2.62, "least_direct_gap_at": "Γ", "band_gap_with_spin_orbit_eV": 2.51}, "ground_state": {"method": "r²SCAN+rVV10", "program": "dft", "energy_above_hull_meV_per_atom": 29, "band_gap_eV": 1.66, "magnetic_order": "none"}, "notes_on_the_results": {"notes": ["The gap with spin–orbit coupling is HSE06's, less the 0.02 eV that the coupling takes from the gap in r²SCAN on this structure.", "The remaining notes are on the crystal's structure and ground state.", "Another structure of this formula, a measured one (COD 7221372) in space group P6_3/mmc, lies 18 meV per atom below the crystal."]}, "run_times": {"this_property": ["HSE06 single point with band energies (6 atoms, 75 k-points, bands at 2 k-points): 21 s on 16 vCPUs (Intel Xeon).", "r²SCAN single point, 2 runs (6 atoms): 9 s (216 k-points) and 13 s (75 k-points) on 4 vCPUs (Intel Xeon).", "r²SCAN single point with band energies, 2 runs (6 atoms, 75 k-points): 7 s (bands at 8 k-points) and 12 s (bands at 63 k-points) on 4 vCPUs (Intel Xeon).", "r²SCAN+SOC single point with band energies (6 atoms, 75 k-points, with a search for the band edges over many further k-points): 6 s on 16 vCPUs (Intel Xeon).", "Together these used 9.9 vCPU-minutes.", "Of these, the runs added for a study of the band edges with spin–orbit coupling (methods run: r²SCAN, r²SCAN+SOC) used 4.3 vCPU-minutes.", "A calculation may also rest on runs that weren't added for it."]}}